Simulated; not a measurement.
{"fragment": "MoO2Cl2", "formula": "MoO2Cl2", "face": "tetragonal MoSi₂(110)", "about": "Part of a network of reactions for the thermal atomic layer deposition of MoSi2 on itself. The slab was cut from the crystal at rev-vdW-DF2's lattice (a = 3.215, c = 7.867 Å), and is 6.8 Å thick, with its lowest 50% of atoms held and Mo and Si outermost. In rev-vdW-DF2 its surface energy is 8% above that of the lowest face that was tried, (112), at chemical potentials midway between those of the film's equilibria with its two neighbouring solids. In rev-vdW-DF2's tests of this slab with Cl, CO and an adatom, a finer k-mesh than the energies' moved an energy of adsorption by up to 0.005 eV (0.2%), a wider cell (where the site was the same) by 0.007 eV (0.3%), and more held layers by 0.04 eV (2.1%), where the percentages are of those energies' mean size. The film is taken to be this form of the crystal, though it may grow in another, or be amorphous.", "method": "Plane-wave PAW DFT. rev-vdW-DF2 made the structures and vibrations, from starts that learned potentials proposed, and r²SCAN+rVV10, optB88-vdW and RPBE are single points on those structures. optB88-vdW is close kin to rev-vdW-DF2, so their agreement shows little, and RPBE has no dispersion, so it binds large fragments too weakly. A star marks what is adsorbed. Each fragment is alone in its cell on a clean face, where a film that grows is crowded and rough. Energies are electronic, with no zero-point energy unless they say so. The slab is Mo28Si56, with its lowest 42 atoms held, in a cell of 1.25 nm² by 22.5 Å, with a dipole correction. Its k-mesh is 2×2 shifted for structures and 3×3 for energies, which are extrapolated from a Gaussian smearing of 0.2 eV. Each energy had a search for lower electronic states. rev-vdW-DF2's also tested for a magnet, and the other methods have spin only where it found one. Free molecules and solids were relaxed in rev-vdW-DF2 too, in cells and meshes of their own, and each method has one cutoff for them and the slab. Atoms count as bonded within 1.22 times the sum of their covalent radii plus 0.1 Å, and hollows of different stacking aren't told apart. Wavenumbers are with the slab held still, so by the reduced mass the stretch of a bond to one of its atoms is too low, by up to about half where that atom is much the lighter.", "search": "The learned potential PET-MAD relaxed 112 starts, which were made by bringing the free molecule down onto the face, and as that could put its centre on the slab, 72 more that were docked. It then tried 96 changes to the lowest. Another learned potential relaxed 144 more starts. DFT relaxed 5 of the proposed structures.", "known_errors": ["Against 9 binding energies of H, O and small molecules on Ru, Rh and Ir, derived from measurements, the mean absolute error was 0.33 eV (29% of the mean size) in rev-vdW-DF2, 0.49 (43%) in r²SCAN+rVV10, 0.33 (29%) in optB88-vdW and 0.29 (25%) in RPBE. In rev-vdW-DF2, all of them were too strong. RPBE's error is mostly that of NH₃ and two alkanes, which it binds too weakly or not at all. In rev-vdW-DF2, 7 differences between them of over 0.2 eV (0.61 on average) were 25% off, and 100% had the right sign. So rev-vdW-DF2 missed our pass mark (0.2 eV and 25%, with differences under 50% off and 85% right in sign). Trends between faces are barely tested. No measured case had a halogen, a precursor or a large ligand, or was on Mo or a compound.", "In all 26 whole reactions that were checked against tabulated enthalpies (of metal halides, carbonyls and RuO₄), all four methods put the way from the gaseous precursor to the film too far uphill, by a mean 1.6 to 1.9 eV a molecule (47% to 57% of the mean size). Their spread doesn't show this error, and how it's shared among the steps is unknown.", "A random 75 early fragments were searched again, about three times as hard and from another seed. In rev-vdW-DF2 that found a state over 0.1 eV lower (3% of a mean formation energy) in 6 of them, by at most 0.8 eV. The larger ones among them had had about 50 to 65 starts on PET-MAD, where later ones have 112."], "first_starts_that_became_something_else_on_PET-MAD": {"MoO2Cl* + Cl*": 30}, "adsorption_energy_eV": {"reaction": "MoO2Cl2(g) → MoO2Cl2*", "rev-vdW-DF2": -3.7, "r²SCAN+rVV10": -3.93, "optB88-vdW": -3.74, "RPBE": -1.93, "range": "2.00 eV, 60% of their mean size (0.23 eV without RPBE)", "signs": "agree"}, "formation_energy_eV": {"reaction": "Mo(solid) + 2 HCl(g) + 2 H2O(g) → MoO2Cl2* + 3 H2(g)", "rev-vdW-DF2": -4.21, "r²SCAN+rVV10": -4.25, "optB88-vdW": -4.58, "RPBE": -2.67, "range": "1.91 eV, 49% of their mean size (0.37 eV without RPBE)", "signs": "agree"}, "desorption": {"about": "Whole, by detailed balance with an ideal gas, assuming that every collision sticks with no barrier, on 15 sites a nm². It may react sooner. The adsorbate's atoms vibrate harmonically on a rigid slab, with imaginary modes and those under 50 cm⁻¹ raised to that, which understates the entropy of what is loosely bound.", "°C": [200, 300, 400], "rev-vdW-DF2_zero_point_change_on_adsorbing_eV": 0.02, "free_energy_of_adsorption_at_10_Pa_eV": {"rev-vdW-DF2": [-2.24, -1.95, -1.66], "r²SCAN+rVV10": [-2.47, -2.18, -1.88], "optB88-vdW": [-2.28, -1.99, -1.69], "RPBE": [-0.47, -0.17, 0.12]}, "log10_rate_constant_per_s": {"rev-vdW-DF2": [-20.1, -13.4, -8.7], "r²SCAN+rVV10": [-22.6, -15.4, -10.4], "optB88-vdW": [-20.5, -13.7, -9.0], "RPBE": [-1.2, 2.2, 4.6], "range": [21.4, 17.6, 15.0], "range_without_RPBE": [2.5, 2.0, 1.7]}}, "in_rev-vdW-DF2": {"bonded": "Mo to 2 Mo and 2 Si; Cl to 1 Mo (×2); O to 1 Si; O to 1 Mo", "bonds_to_the_slab_Å": {"Mo1–Si(s)": [2.42, 2.44], "Mo1–Mo(s)": [2.84, 3.17], "Cl2–Mo(s)": [2.72], "Cl3–Mo(s)": [2.52], "O4–Si(s)": [1.74], "O5–Mo(s)": [2.02]}, "own_bonds_Å": {"Mo1–Cl2": 2.59, "Mo1–Cl3": 2.52, "Mo1–O4": 1.92, "Mo1–O5": 1.84}, "bader_charge_e": -2.02, "bader_charges_e": {"Mo1": 1.32, "Cl2": -0.58, "Cl3": -0.58, "O4": -1.24, "O5": -0.94}, "work_function_eV": {"clean": 4.45, "with_it": 5.08}, "d_band_centre_of_the_bonded_atoms_when_clean_eV": -0.11, "largest_move_of_a_slab_atom_Å": 0.49, "wavenumbers_cm-1": "77 99 126 142 148 191 203 214 238 285 309 411 452 653 676", "poses_and_their_eV_above_it_on_the_structures_mesh": [["Mo to 2 Mo and 2 Si; Cl to 1 Mo (×2); O to 1 Si; O to 1 Mo", 0.0], ["Mo to 2 Mo and 2 Si; Cl to 1 Mo (×2); O to 1 Mo (×2)", 0.13], ["Mo to 2 Mo and 2 Si; Cl to 1 Mo (×2); O to 1 Mo and 1 Si; O to 1 Mo", 0.17], ["Mo to 2 Mo and 2 Si; Cl to 1 Mo (×2); O to 1 Mo", 0.2], ["Mo to 2 Mo and 2 Si; Cl to 1 Mo (×2); O to 1 Mo and 1 Si", 0.31]], "structure_Å": "Mo1 0.00 0.00 2.00; Cl2 2.49 -0.61 2.40; Cl3 -0.36 -2.44 2.50; O4 -1.91 0.16 2.10; O5 0.39 1.80 2.04; Si(s) 1.07 -0.44 -0.15; Si(s) -1.80 0.03 0.38; Mo(s) -0.66 -2.37 0.00; Mo(s) 0.21 2.06 0.05; Mo(s) 3.59 -0.88 -0.08"}, "run_times": ["a search for a fragment's poses with the learned potential PET-MAD (89 atoms): 1,007 s on 16 vCPUs (Intel Xeon).", "relaxations with a learned potential, and not DFT (89 atoms): 28 s on one shared H100.", "rev-vdW-DF2 relaxation of a slab, 6 runs (84 to 89 atoms): 23 to 253 s each on 16 vCPUs (AMD EPYC, Intel Xeon).", "rev-vdW-DF2 single point on a slab, with a search for lower electronic states, 3 runs (84 to 89 atoms): 35 to 361 s each on 16 vCPUs (AMD EPYC, Intel Xeon).", "r²SCAN+rVV10 single point on a slab, with a search for lower electronic states, 2 runs (84 to 89 atoms): 143 to 251 s each on 16 vCPUs (Intel Xeon).", "optB88-vdW single point on a slab, with a search for lower electronic states, 2 runs (84 to 89 atoms): 59 to 63 s each on 16 vCPUs (AMD EPYC, Intel Xeon).", "RPBE single point on a slab, with a search for lower electronic states, 2 runs (84 to 89 atoms): 25 to 101 s each on 16 vCPUs (AMD EPYC, Intel Xeon).", "rev-vdW-DF2 force constants of an adsorbate by finite differences in the DFT code (89 atoms): 386 s on 16 vCPUs (AMD EPYC)."]}